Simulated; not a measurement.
{"material": "Mg₂La on 6H-SiC(0001)", "family": "contacts to silicon carbide", "design": {"semiconductor": "6H-SiC", "face": "(0001)", "contact": "Mg2La"}, "name": "Mg₂La on 6H-SiC(0001)", "semiconductor": "6H-SiC", "semiconductor_face": "(0001)", "contact": "Mg2La", "contact_structure": "relaxed from COD 2206344", "contact_space_group": "Fd-3m", "spin": "none, so any magnetic order is left out", "terminating_element": null, "segregated_element": null, "method": "Periodic cells of alternating semiconductor and contact, each with two interfaces and its own orientation of the contact, which takes the strain. The learned potential PET-MAD chose each cell's endings and arrangement. Our DFT code then relaxed all but the semiconductor's middle in r²SCAN (PAW, 480 eV). A barrier joins r²SCAN's Fermi level to the bulk's HSE06 band edges through the electrostatic potential in that middle, with spin–orbit coupling in the valence edge. It is the named face's, and the interface energy is the mean of that face's and the opposite one's. The interface energy is against the bulk semiconductor and the strained contact, whose strain energy is the learned potential's, at the chemical potentials given, which are in the middle of any range that is left free, and against the pure element for any added atoms. That with no reservoir has each cell at the potentials that favour it least, of those that the two crystals allow. A relaxation has settled once its forces are under 0.12 eV/Å and the next step promises under 0.03 eV, or once they are under 0.35 eV/Å and two steps have gained under 0.03 eV.", "check_against_measurements": {"summary": "This method failed its comparison with measurements on such contacts. Against 8 published barriers of cleanly laid or reacted contacts on bare 6H-SiC, it was 0.39 eV off (root mean square), and 0.18 eV too high on average. Seven more, on oxygen-covered 3C-SiC, were 0.71 eV too low. Over all 15, the difference between two contacts was 0.51 eV off, which is worse than the 0.41 eV of predicting none, and had the right sign in only 12 of 23 pairs that differ by 0.2 eV or more. Most compounds, and interface energies, are unchecked. The calculated gaps are 0.11 to 0.14 eV under the measured ones in Hara's thesis (Kyoto University). So these values are this method's, and aren't known to be a real contact's.", "properties": {}}, "notes": ["with one cell, the barrier is that of the arrangement found, and another search could give a different one", "on this polar face the barrier is rough, as the potential's slope in the semiconductor's middle is followed in a straight line to the face", "every interface is clean and at 0 K; the search lets the outer 3 to 4 Å of each crystal mix, which for a reactive metal can take up most or all of the contact, as that may be only 11 Å thick", "the search is short and can miss the lowest arrangement, and the barriers have no image lowering or band bending", "the k-mesh is shifted to leave out the zone's centre, so states at a band's very edge aren't sampled; a negative barrier means that the Fermi level lies in the band, and its size is rough", "VASP supplied the band edges' small steps from the k-mesh to the true extrema, and the spin–orbit shift", "the search could add or remove outer atoms, so the element that meets the contact needn't be the one that usually ends this face"], "electron_barrier_eV": 1.47, "hole_barrier_eV": 1.44, "hse06_band_gap_eV": 2.91, "interface_energy_J_per_m2": 1.17, "interface_energy_with_no_reservoir_J_per_m2": 1.17, "values_are": "means over the cells", "cells_without_a_result": 0, "barrier_standard_error_eV": 0.27, "barrier_standard_error_is": "from the 0.27 eV by which such a contact's cells usually scatter", "chemical_potentials_against_the_elements_eV": {"Si": -0.36, "C": -0.36, "Mg": -0.12, "La": -0.23}, "cells": [{"contact_face": "(111)", "contact_strains_percent": [-1.0, -1.0], "area_angstrom2": 32.8, "formula": "C36La6Mg12Si36", "electron_barrier_eV": 1.47, "hole_barrier_eV": 1.44, "interface_energy_J_per_m2": 1.17, "rough_electron_barrier_at_the_opposite_face_eV": 1.08, "k_mesh": [6, 6, 1], "largest_force_eV_per_angstrom": 0.075, "relaxation_settled": true, "thickest_mixed_layer_angstrom": 0.0, "contact_atoms": 18, "contact_atoms_over_3.6_angstrom_from_the_semiconductors": 11, "structure_from_the_learned_potential": {"lattice_angstrom": [[6.153, 0.0, 0.0], [-3.077, 5.329, 0.0], [-3.071, 1.807, 37.317]], "species": ["La", "Mg", "La", "Mg", "Mg", "Mg", "C", "C", "C", "C", "Si", "Si", "Si", "Si", "C", "C", "C", "C", "Si", "Si", "Si", "Si", "C", "C", "C", "C", "Si", "Si", "Si", "Si", "C", "C", "C", "C", "Si", "Si", "Si", "Si", "C", "C", "C", "C", "Si", "Si", "Si", "Si", "C", "C", "C", "C", "Si", "Si", "Si", "Si", "C", "C", "C", "C", "Si", "Si", "Si", "Si", "C", "C", "C", "C", "Si", "Si", "Si", "Si", "Si", "C", "C", "C", "C", "Si", "Si", "Si", "La", "Mg", "La", "Mg", "Mg", "Mg", "La", "Mg", "La", "Mg", "Mg", "Mg"], "cartesian_positions_angstrom": [[1.528, 0.891, -15.025], [1.534, 4.441, -14.315], [-1.538, 2.664, -13.02], [3.06, 0.01, -11.913], [0.019, 0.01, -11.91], [1.539, 2.641, -11.912], [4.614, 0.884, -10.445], [3.073, 3.553, -10.446], [0.002, 3.553, -10.446], [1.538, 0.887, -10.372], [3.1, 1.789, -9.758], [-0.025, 1.789, -9.758], [-1.539, 4.412, -9.758], [1.537, 4.439, -9.736], [3.082, 1.779, -7.874], [-0.007, 1.779, -7.874], [-1.539, 4.432, -7.874], [1.537, 4.44, -7.869], [0.002, 0.0, -7.238], [3.073, 0.001, -7.237], [1.538, 2.66, -7.237], [-1.539, 2.664, -7.224], [-0.001, -0.0, -5.348], [4.614, 2.664, -5.339], [3.075, -0.0, -5.348], [1.537, 2.663, -5.348], [1.538, 4.44, -4.72], [3.075, 1.776, -4.717], [-1.539, 4.441, -4.717], [-0.0, 1.776, -4.717], [1.538, 4.441, -2.831], [3.077, 1.776, -2.831], [-1.538, 4.441, -2.831], [0.0, 1.776, -2.831], [0.0, 3.553, -2.204], [1.538, 0.888, -2.204], [3.077, 3.553, -2.204], [4.615, 0.888, -2.204], [0.0, 3.553, -0.317], [1.538, 0.888, -0.317], [3.077, 3.553, -0.317], [4.615, 0.888, -0.317], [0.0, 0.0, 0.314], [4.615, 2.664, 0.314], [3.077, 0.0, 0.314], [1.538, 2.664, 0.314], [0.0, 0.0, 2.206], [4.615, 2.664, 2.206], [3.077, 0.0, 2.206], [1.538, 2.664, 2.206], [0.0, 3.553, 2.831], [1.538, 0.888, 2.831], [3.077, 3.553, 2.831], [4.615, 0.888, 2.831], [0.005, 3.556, 4.738], [1.538, 0.889, 4.728], [3.073, 3.556, 4.738], [4.615, 0.883, 4.738], [1.539, 4.441, 5.356], [3.078, 1.778, 5.331], [-1.538, 4.44, 5.332], [-0.002, 1.778, 5.331], [-1.538, 4.431, 7.228], [-0.011, 1.784, 7.227], [3.088, 1.783, 7.228], [1.538, 4.44, 7.363], [1.539, 2.588, 7.839], [3.013, 0.038, 7.838], [0.064, 0.039, 7.84], [-1.538, 2.666, 7.903], [1.541, 4.439, 9.588], [-1.541, 2.668, 9.798], [0.035, 0.023, 9.762], [3.043, 0.02, 9.762], [1.537, 2.622, 9.765], [-1.538, 4.427, 10.523], [3.091, 1.785, 10.524], [-0.017, 1.787, 10.525], [1.515, 4.481, 12.422], [-1.552, 2.683, 12.86], [1.524, 0.914, 13.501], [3.072, 3.574, 15.488], [4.605, 0.921, 15.486], [-0.019, 3.572, 15.49], [1.526, 0.915, 17.394], [1.531, 4.467, 18.013], [-1.546, 2.697, 18.666], [1.534, 2.706, 20.534], [3.081, 0.025, 20.531], [-0.012, 0.027, 20.534]]}, "structure_relaxed_in_r2scan": {"lattice_angstrom": [[6.153, 0.0, 0.0], [-3.077, 5.329, 0.0], [-3.509, 2.052, 37.671]], "species": ["La", "Mg", "La", "Mg", "Mg", "Mg", "C", "C", "C", "C", "Si", "Si", "Si", "Si", "C", "C", "C", "C", "Si", "Si", "Si", "Si", "C", "C", "C", "C", "Si", "Si", "Si", "Si", "C", "C", "C", "C", "Si", "Si", "Si", "Si", "C", "C", "C", "C", "Si", "Si", "Si", "Si", "C", "C", "C", "C", "Si", "Si", "Si", "Si", "C", "C", "C", "C", "Si", "Si", "Si", "Si", "C", "C", "C", "C", "Si", "Si", "Si", "Si", "Si", "C", "C", "C", "C", "Si", "Si", "Si", "La", "Mg", "La", "Mg", "Mg", "Mg", "La", "Mg", "La", "Mg", "Mg", "Mg"], "cartesian_positions_angstrom": [[1.532, 0.891, -15.052], [1.523, 4.449, -14.406], [-1.562, 2.678, -13.188], [3.033, 0.025, -11.929], [0.023, 0.028, -11.925], [1.525, 2.63, -11.925], [4.609, 0.884, -10.433], [3.064, 3.559, -10.436], [-0.0, 3.559, -10.433], [1.532, 0.891, -10.372], [3.092, 1.792, -9.764], [-0.028, 1.792, -9.762], [-1.545, 4.419, -9.764], [1.532, 4.444, -9.742], [3.078, 1.782, -7.872], [-0.01, 1.782, -7.871], [-1.543, 4.436, -7.872], [1.534, 4.443, -7.863], [-0.001, 0.004, -7.24], [3.07, 0.004, -7.241], [1.534, 2.663, -7.24], [-1.542, 2.667, -7.228], [-0.001, 0.002, -5.346], [4.613, 2.666, -5.339], [3.074, 0.002, -5.347], [1.536, 2.665, -5.346], [1.536, 4.442, -4.72], [3.074, 1.777, -4.717], [-1.54, 4.442, -4.717], [-0.002, 1.777, -4.717], [1.538, 4.441, -2.831], [3.077, 1.776, -2.831], [-1.538, 4.441, -2.831], [0.0, 1.776, -2.831], [0.0, 3.553, -2.204], [1.538, 0.888, -2.204], [3.077, 3.553, -2.204], [4.615, 0.888, -2.204], [0.0, 3.553, -0.317], [1.538, 0.888, -0.317], [3.077, 3.553, -0.317], [4.615, 0.888, -0.317], [0.0, 0.0, 0.314], [4.615, 2.664, 0.314], [3.077, 0.0, 0.314], [1.538, 2.664, 0.314], [0.0, 0.0, 2.206], [4.615, 2.664, 2.206], [3.077, 0.0, 2.206], [1.538, 2.664, 2.206], [0.0, 3.553, 2.831], [1.538, 0.888, 2.831], [3.077, 3.553, 2.831], [4.615, 0.888, 2.831], [0.026, 3.539, 4.713], [1.562, 0.874, 4.716], [3.104, 3.537, 4.724], [4.639, 0.872, 4.712], [1.566, 4.424, 5.347], [3.107, 1.753, 5.348], [-1.503, 4.426, 5.348], [0.025, 1.762, 5.338], [-1.476, 4.415, 7.237], [0.04, 1.752, 7.216], [3.129, 1.735, 7.237], [1.591, 4.41, 7.236], [1.587, 2.618, 7.846], [3.141, -0.037, 7.895], [0.064, -0.02, 7.846], [-1.491, 2.636, 7.869], [1.719, 4.334, 10.322], [-1.481, 2.63, 9.759], [0.099, -0.017, 9.721], [3.187, -0.063, 9.84], [1.599, 2.585, 9.72], [-1.489, 4.402, 10.417], [3.131, 1.756, 10.419], [0.05, 1.745, 10.489], [0.422, 5.102, 12.697], [-2.422, 3.195, 12.845], [0.782, 1.362, 13.643], [2.455, 3.943, 15.615], [4.01, 1.317, 15.706], [-0.649, 3.907, 15.71], [1.017, 1.219, 17.603], [1.037, 4.758, 18.24], [-2.019, 2.968, 18.822], [1.093, 2.953, 20.781], [2.632, 0.283, 20.781], [-0.45, 0.28, 20.781]]}}], "run_times": ["structure search with the learned potential PET-MAD (90 atoms): 285 s on 16 vCPUs (Intel Xeon).", "r²SCAN relaxation in our DFT code (90 atoms): 380 s on 16 vCPUs (Intel Xeon).", "r²SCAN single point in our DFT code (90 atoms): 311 s on 16 vCPUs (Intel Xeon)."]}